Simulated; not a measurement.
{"film": "amorphous InGaZnO₄ (cooled at 3 K/ps)", "defect": "an added water molecule", "series": "Water molecules in amorphous InGaZnO₄ (cooled at 3 K/ps), from site to site", "method": "Plane-wave PAW DFT in our DFT code, at the one k-point (¼, ¼, ¼) and at the film's own fixed lattice. r²SCAN found the structures, with the middle of a smooth cutoff at 330 eV in the searches and then at 540 eV. HSE06, DD-PBE0 and HISS are single points at those structures, at 510 eV. DD-PBE0 has 1/ε∞ = 0.275 of exact exchange, by the film's calculated ε∞, and HISS is a double range-separated hybrid. An even number of electrons was relaxed without spin, and then tested for a lower magnetic state in r²SCAN, but not in the hybrids. \"HSE06, relaxed\" is no single point, but has each structure converged again in HSE06. At each charge DFT relaxed starting structures about the site. Where a first round of those gave a form of the wanted sort, with an even number of electrons, a learned potential proposed more. The lowest form of that sort was taken, which needn't be the lowest in the cell. Where hops were searched, it then settled, step by step, into any lower minimum that it reaches with its charge kept, either over less than 0.2 eV or, if that minimum is no hop away, by a way no higher than its lowest hop. The film wasn't annealed about it. Only the neutral molecule was searched, whole or split into two hydroxyls. For those, each H in turn was also tried on every O within 6 Å of the chosen one, so they needn't be neighbours. The first starts lay within about 3.5 Å of the chosen O, and were followed wherever they relaxed to. No dispersion correction was added, which would lower a molecule's energy in the film. Its turning and rattling are treated as harmonic vibrations, which is crude in a wide void. A formation energy counts from the free molecule at rest. The edges are from a 2×2×2 mesh through Γ. Electrons that spread over more than a quarter of the atoms are the band's, and give no value. Atoms' charges and spins, lengths and harmonic wavenumbers are r²SCAN's, the last with all but the defect's own atoms held. A free energy adds the ideal gases, those atoms' modes and an O₂'s spin states, less the chosen O's three modes for each O of the film that those atoms include or replace, and no other change in the film's vibrations or edges. To see whether the glass itself had relaxed, each of r²SCAN's forms was undone and relaxed, which can miss a gain. A form one hop away wasn't, and may include one. It's the end of a hop that was recorded, and others may end lower. In, Ga and Zn count as bonded to O, F or N within 2.65, 2.35 and 2.5 Å, and to Cl within 0.35 more. Two anions are bonded within 2.1 Å, or 2.3 with Cl. A metal's count of O leaves out an added O₂. Its bond to O is broken or made if it passes that length by 0.15 Å on both sides. Coordinates are in Å from the middle of the defect's anions, or from the O that has most of a lone hole, as are a form's distances to the chosen site and to other forms. The film's change leaves out any atom that is added or taken out, with its bonds.", "film's_making": "The film is modelled by 8 cubic, periodic and stoichiometric cells of 168 atoms, with no surface and no hydrogen of their own. A learned potential cooled each from a melt, at 3 K/ps from 1,900 to 700 K, at no pressure. r²SCAN relaxed the cells to zero pressure, though a cube keeps a shear stress of about 1 GPa, and aged them: it put a vacancy (neutral, and +2) or a proton at each O, or a hydride beside each metal atom, relaxed, undid that and relaxed again, and kept any form that was over 0.04 eV lower with no O–O or metal–metal bond. A wider search can still find lower ones. A sputtered or ALD film isn't made so, and its structure may differ.", "known_errors": "At 30 sites of ten such defects in three compositions, r²SCAN's search was repeated with up to twice the starts and other random shakes. Of their 55 forms, 51 kept their energy within 0.05 eV. The other four differed by 0.3 to 0.5 eV (20 to 35% of r²SCAN's mean gap), two each way, so a search can miss a lower form. In cells four times as large, relaxed again in r²SCAN at the lower cutoff and with no new search, 55 formation energies moved by 0.13 eV, and 39 levels by 0.12 (root mean squares; both about 9% of that gap). Those of charged added O, of two holes and of two trapped electrons moved by up to 0.5. At the same structures, 16 r²SCAN levels differed in VASP by 0.04 eV, and 47 formation energies by 0.08 (root mean squares; 3 and 6% of that gap).", "lab_check": "No energy or level of this defect in an amorphous film was compared with a measurement, so those and their trends with composition are unchecked. In crystals, the enthalpies of making Zn(OH)₂, GaOOH and In(OH)₃ from their metals' oxides and water vapour were compared with measured ones, at 298 K and with r²SCAN's harmonic modes. HSE06's were 20% off (0.14 eV for each H₂O; a root mean square), within our bar of 0.2 eV, DD-PBE0's 19%, HISS's 18% and r²SCAN's 6%. HSE06's changes between metals were off by 97% of the measured changes (0.2 eV), which misses our bar of 50%, mostly as it binds GaOOH's water too weakly. The other hybrids' were about as far off, and r²SCAN's by 25%.", "cell": {"atoms": "In24 Ga24 Zn24 O96", "side_Å": 12.9, "film's_density_g/cm³": 5.88}, "site": "cell 6, site 103, an O that was chosen beside its cell's widest void", "cell's_gap_eV": {"r²SCAN": 1.44, "HSE06": 2.57, "DD-PBE0": 3.51, "HISS": 3.5, "HSE06, relaxed": 2.64}, "charges": [{"charge": "0", "starting_structures": "169", "it_is": "two hydroxyls", "its_anions": [{"atom": "O", "its_metals_(and_how_many_O_each_has)": "Ga at 1.92 Å (5 O), Zn at 1.96 Å (4 O)", "Bader_charge_e": -1.3}, {"atom": "O", "its_metals_(and_how_many_O_each_has)": "Ga at 1.92 Å (5 O), Zn at 2.06 Å (4 O), In at 2.28 Å (5 O)", "Bader_charge_e": -1.3}], "hydrogen": [{"nearest_O_Å": 0.975, "next_O_Å": 1.73, "between_those_O_Å": 2.42, "nearest_O's_metals": "Ga at 1.92 Å (5 O), Zn at 2.06 Å (4 O), In at 2.28 Å (5 O)", "other_H_Å": 3.817, "Bader_charge_e": 0.63}, {"nearest_O_Å": 0.983, "next_O_Å": 1.73, "between_those_O_Å": 2.71, "nearest_O's_metals": "Ga at 1.92 Å (5 O), Zn at 1.96 Å (4 O)", "other_H_Å": 3.817, "Bader_charge_e": 0.62}], "from_the_chosen_site_Å": 4.27, "film's_change": {"furthest_move": "Zn by 1.72 Å", "move_over_0.5_Å": "1 Zn, 4 O and 1 In", "bonds_broken": "2 Zn–O", "bonds_made": "3 Zn–O"}, "atoms_within_3.5_Å_xyz": "Ga 1.30 -0.27 -0.12; O 0.20 0.39 1.31; O -0.20 -0.39 -1.31; H -0.98 0.19 -1.42; H 0.58 1.01 1.97; O 1.22 -2.04 0.51; Zn -1.57 -0.02 2.04; In -1.55 -2.19 -0.95; O -2.36 -1.40 0.83; O 2.30 -0.58 -1.71; O 2.85 0.87 0.44; O -2.61 -0.35 -1.55; Zn 0.90 -1.28 -2.81", "its_own_atoms'_wavenumbers_cm⁻¹": [3499, 3324, 1223, 880, 726, 714, 546, 528, 413, 352, 282, 142], "formation_energy_eV": {"r²SCAN": -1.42, "HSE06": -1.28, "DD-PBE0": -1.38, "HISS": -1.72, "HSE06, relaxed": -1.29}, "to_add_for_a_free_energy_eV": {"against": "0.01 bar of H₂O"}, "lowest_form_of_the_other_sort": {"it_is": "a whole molecule", "its_anions": [{"atom": "O", "its_metals_(and_how_many_O_each_has)": "In at 2.29 Å (6 O), Zn at 2.49 Å (4 O)", "Bader_charge_e": -1.29}], "hydrogen": [{"nearest_O_Å": 1.013, "next_O_Å": 1.57, "between_those_O_Å": 2.54, "nearest_O's_metals": "In at 2.29 Å (6 O), Zn at 2.49 Å (4 O)", "other_H_Å": 1.565, "Bader_charge_e": 0.64}, {"nearest_O_Å": 0.988, "next_O_Å": 1.73, "between_those_O_Å": 2.62, "nearest_O's_metals": "In at 2.29 Å (6 O), Zn at 2.49 Å (4 O)", "other_H_Å": 1.565, "Bader_charge_e": 0.62}], "from_the_chosen_site_Å": 2.81, "film's_change": {"furthest_move": "O by 0.21 Å"}, "atoms_within_3.5_Å_xyz": "O 0.00 0.00 0.00; H -0.19 0.41 0.88; H -0.90 -0.39 -0.27; In 0.91 1.26 -1.68; Zn 2.25 -0.51 0.93; O -2.45 -0.64 -0.25; O 2.47 0.01 -0.86; O -1.06 0.35 2.37; O 1.19 2.58 0.03; Zn 1.22 -1.95 -1.84; O -0.38 -2.84 -0.78; O 0.50 -0.54 -2.88; In -2.63 0.98 1.11; O -1.86 2.50 0.01; O 1.49 -2.02 1.97; Zn -2.10 -2.53 0.22; In -0.27 -1.56 3.06", "its_own_atoms'_wavenumbers_cm⁻¹": [3272, 2811, 1684, 1007, 886, 680, 416, 236, 199], "formation_energy_eV": {"r²SCAN": -0.75, "HSE06": -0.42, "DD-PBE0": -0.45, "HISS": -0.55, "HSE06, relaxed": -0.42}, "to_add_for_a_free_energy_eV": {"against": "0.01 bar of H₂O"}}}], "two_hydroxyls_over_the_whole_molecule_eV": {"r²SCAN": -0.67, "HSE06": -0.86, "DD-PBE0": -0.92, "HISS": -1.17, "HSE06, relaxed": -0.87}, "note_on_the_runs": "A run of rough relaxations has up to four, with the time of all and the steps of the longest.", "run_times": ["rough r²SCAN relaxations of a search, in our DFT code, 47 runs (168 to 171 atoms): 132 to 3,099 s each on 4 vCPUs (AMD EPYC, Intel Xeon).", "relaxations with a learned potential, and not DFT (171 atoms): 7 s on one shared H100.", "r²SCAN relaxation and single point, in our DFT code, 4 runs (168 to 171 atoms): 199 to 724 s each on 8 vCPUs (AMD EPYC, Intel Xeon).", "single points in HSE06, DD-PBE0, HISS, with the search for lower states, in our DFT code, 2 runs (171 atoms): 43 to 46 s each on one H100.", "HSE06 relaxation and single point, in our DFT code, 2 runs (171 atoms): 24 to 31 s each on one H100.", "r²SCAN force constants by finite differences, in our DFT code, 3 runs (168 to 171 atoms): 310 to 1,110 s each on 8 vCPUs (AMD EPYC, Intel Xeon).", "the molecule H₂O in each method, with its modes, in our DFT code (3 atoms): 227 s on 8 vCPUs (AMD EPYC).", "rough r²SCAN relaxations of a search, in our DFT code (168 atoms): 52 s on 8 vCPUs (AMD EPYC).", "single points in HSE06, DD-PBE0, HISS, with the search for lower states, in our DFT code (168 atoms): 43 s on one H200.", "HSE06 relaxation and single point, in our DFT code (168 atoms): 27 s on one H200.", "single points in r²SCAN, HSE06, DD-PBE0, HISS, with the search for lower states, in our DFT code (168 atoms): 142 s on one H200.", "single points in HSE06, with the search for lower states, in our DFT code (168 atoms): 34 s on one H200."]}